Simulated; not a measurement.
{"formula": "RbSmTe2", "space_group": "R-3m", "property": "dielectric response", "method": {"name": "r²SCAN perturbation theory for the field, and r²SCAN+rVV10 finite displacements for the vibrations, at 0 K", "program": "our DFT code", "known_error": "In our tests against measurements, in r²SCAN, electronic permittivities of main-group and closed-shell compounds were typically 4% too high (65 crystals), and static ones under 20 were 4% off (85, mostly measured at room temperature), but no tested crystal had 4f in the core without being an oxide."}, "notes": ["The indices and the reflectance, at normal incidence, hold well below the gap and above the vibrations, and the polarisability is by Clausius and Mossotti's relation. A single permittivity is a mean over directions, and the single index and the reflectance follow from the mean electronic permittivity. The principal indices are listed lowest first, and the birefringence is their spread.", "Tensors have x along a and y in the plane of a and b, and a Born tensor is that of the atom at its site's listed position, with a row for each direction of the field.", "The listed frequencies are harmonic, at Γ and transverse, with each degenerate set given once. Stability away from Γ wasn't calculated.", "The values leave out spin–orbit coupling.", "The remaining notes are on the crystal's structure and ground state.", "Sm is calculated as trivalent, with its 4f electrons held in the core, so their moment and levels are left out. Its PAW file is pslibrary's, regenerated with an added f projector that was set by agreement with VASP.", "Sm's empty 4f level may really lie below the conduction band, and narrow the gap.", "The gap in r²SCAN+rVV10 is typically 20 to 30% too narrow, by our tests.", "With spin–orbit coupling a gap in r²SCAN+rVV10 is usually too narrow, so it needn't be nearer the real one than the gap without.", "The ground state's values with spin–orbit coupling are our DFT code's without it, plus the changes that VASP finds in r²SCAN, since our DFT code can't add it with our PAW files that hold 4f electrons in the core."], "caution": "The crystal's structure or ground state is in some doubt; see the notes after the results.", "values": {"static_permittivity": 12.2, "electronic_permittivity": 5.95, "ionic_permittivity": 6.28, "refractive_index": 2.44, "principal_refractive_indices": [2.171, 2.564, 2.564], "birefringence": 0.393, "reflectance_below_the_gap": 0.175, "electronic_polarisability_Å3_per_formula_unit": 22.6, "static_permittivity_tensor": [[14.6, 0, 0], [0, 14.6, 0], [0, 0, 7.51]], "electronic_permittivity_tensor": [[6.57, 0, 0], [0, 6.57, 0], [0, 0, 4.71]], "born_charges_e": [{"site": "Rb", "mean": 1.28, "tensor": [[0.99, 0, 0], [0, 0.99, 0], [0, 0, 1.87]]}, {"site": "Sm", "mean": 3.61, "tensor": [[4.56, 0, 0], [0, 4.56, 0], [0, 0, 1.71]]}, {"site": "Te", "mean": -2.45, "tensor": [[-2.77, 0, 0], [0, -2.77, 0], [0, 0, -1.79]]}], "infrared_active_frequencies_cm-1": [68, 99, 105, 147], "permittivity_that_each_adds": [0.0, 0.7, 5.34, 0.24], "other_optical_frequencies_cm-1": [94, 118], "highest_polar_longitudinal_frequency_cm-1": 162}, "structure": {"cell": {"a": 4.555, "c": 25.334}, "sites": [["Rb", "3a", 0, 0, 0], ["Sm", "3b", 0, 0, 0.5], ["Te", "6c", 0, 0, 0.2352]], "relaxed_in": "r²SCAN+rVV10", "starting_structure": "a calculated one from the Materials Project"}, "ground_state": {"method": "r²SCAN+rVV10", "program": "our DFT code", "energy_above_hull_meV_per_atom": 0, "magnetic_order_without_4f_moments": "none"}, "notes_on_the_results": {"notes": ["Of the 6.28 that the ions add to the mean permittivity, 5.34 comes from the vibration at 105 cm⁻¹ (kinetic energy 50% Sm and 45% Te) and 0.70 from that at 99 cm⁻¹ (81% Rb and 16% Te). The polar vibrations' mean frequency, weighted by what each adds and taken over inverse squares, is 105 cm⁻¹.", "The lowest optical vibration's kinetic energy is 78% Rb and 19% Sm, and the highest one's 67% Sm and 32% Te.", "The structure's symmetry forbids piezoelectricity.", "The remaining notes are on the crystal's structure and ground state.", "The ground state's band edges weren't searched for again with spin–orbit coupling, so its gap with that may be too wide."]}, "run_times": {"this_property": ["Our DFT code, r²SCAN+rVV10 finite-difference Γ-point phonons with their ground state (4 atoms, 108 k-points): 59 s on 16 vCPUs (AMD EPYC).", "Our DFT code, r²SCAN DFPT permittivity and Born charges with their ground state (4 atoms, 108 k-points, 864-point k-mesh for the field's response in a reduced basis, 1,176-point k-mesh for the sum of the electric susceptibility): 4.8 min on 4 vCPUs (AMD EPYC).", "Together these used 35 vCPU-minutes."]}}